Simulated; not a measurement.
{"material": "HfSi on AlGaAs₂(110)", "family": "semiconductors under one contact", "design": {"semiconductor": "AlGaAs2", "face": "(110)", "contact": "HfSi"}, "name": "HfSi on AlGaAs₂(110)", "semiconductor": "AlGaAs2", "semiconductor_face": "(110)", "contact": "HfSi", "contact_structure": "FeB type", "contact_space_group": "Pnma", "spin": "none, so any magnetic order is left out", "terminating_element": null, "segregated_element": null, "method": "Periodic cells of alternating semiconductor and contact, each with two interfaces and its own orientation of the contact, which takes the strain. The learned potential PET-MAD chose each cell's endings and arrangement. Our DFT code then relaxed all but the semiconductor's middle in r²SCAN (PAW, 480 eV). A barrier joins r²SCAN's Fermi level to the bulk's HSE06 band edges through the electrostatic potential in that middle, with spin–orbit coupling in the valence edge. It and the interface energy are means of the cell's two interfaces. The interface energy is against the bulk semiconductor and the strained contact, whose strain energy is the learned potential's, at the chemical potentials given, which are in the middle of any range that is left free, and against the pure element for any added atoms. That with no reservoir has each cell at the potentials that favour it least, of those that the two crystals allow with the difference between the two mixed elements held as given. A relaxation has settled once its forces are under 0.12 eV/Å and the next step promises under 0.03 eV, or once they are under 0.35 eV/Å and two steps have gained under 0.03 eV.", "check_against_measurements": {"summary": "The calculated electron barriers were compared with 84 published values, for cleanly laid metals and a few silicides on 16 semiconductors, and their difference between two semiconductors under one contact was 0.42 eV off (root mean square), or 0.38 eV without two partly finished cases. Diamond, SiC, GaN and ZnO were then set aside, as their barriers had been 0.6 to 1.2 eV off in separate checks of changing the contact, and on the other eleven it was 0.30 eV off, against 0.58 eV for predicting none, with barriers that were 0.16 eV too low on average, and nearly 0.4 eV on ZnS, ZnTe and CdTe. The difference between two contacts on one III–V crystal was worse than predicting none, and so was that between two nitrides or other such compounds on Si or Ge. On Ge, counting a later comparison, six of the seven contacts that were calculated under 0.35 eV measure 0.49 to 0.60. The ordered alloys, InAs, GaSb, AlSb, AlP, BP, BAs, BeTe, CdSe, the polar faces of CdS, compound contacts on any of these but Si and Ge, hole barriers, interface energies and the effect of changing the face are unchecked.", "properties": {"electron barrier": {"bar": "missed, with an error in a change of 0.42 eV, against a bar of 0.40 and 1.50 for predicting no change, once two partly finished cases are counted", "least_change_taken_as_resolved": "0.45 eV"}}, "failed": {"a barrier's change between two contacts on one III–V crystal": "an error in a change of 0.22 eV, against a bar of 0.40 and 0.17 for predicting no change", "a barrier's change between two nitrides or other such compounds on Si or Ge": "an error in a change of 0.36 eV, against a bar of 0.40 and 0.26 for predicting no change"}}, "notes": ["arsenic's chemical potential is against its layers as r²SCAN relaxed them, which lie much further apart than in grey arsenic", "every interface is clean and at 0 K; the search lets the outer 3 to 4 Å of each crystal mix, which for a reactive metal can take up most or all of the contact, as that may be only 11 Å thick", "the search is short and can miss the lowest arrangement, and the barriers have no image lowering or band bending", "the k-mesh is shifted to leave out the zone's centre, so states at a band's very edge aren't sampled; a negative barrier means that the Fermi level lies in the band, and its size is rough", "VASP supplied the band edges' small steps from the k-mesh to the true extrema, and the spin–orbit shift", "the two mixed elements' chemical potentials differ as the energies of formation of AlAs and GaAs do, or as nearly as the contact allows", "AlGaAs₂ is an ordered crystal, which stands for the alloy with equal parts", "a parent compound's calculated gap is 0.2 to 0.4 eV too narrow, so this crystal's is probably narrower than the real alloy's"], "electron_barrier_eV": 0.76, "hole_barrier_eV": 0.98, "hse06_band_gap_eV": 1.74, "interface_energy_J_per_m2": 1.22, "interface_energy_with_no_reservoir_J_per_m2": 1.58, "values_are": "means over the cells", "cells_without_a_result": 0, "barrier_standard_error_eV": 0.1, "barrier_standard_error_is": "from the 0.14 eV by which such a contact's cells usually scatter", "chemical_potentials_against_the_elements_eV": {"Al": -0.79, "Ga": -0.45, "As": -0.45, "Hf": -0.86, "Si": -0.86}, "cells": [{"contact_face": "(010)", "contact_strains_percent": [1.2, -6.0], "area_angstrom2": 68.3, "formula": "Al21As46Ga25Hf32Si31", "electron_barrier_eV": 0.74, "hole_barrier_eV": 1.0, "interface_energy_J_per_m2": 1.23, "rough_electron_barriers_at_the_semiconductors_upper_and_lower_faces_from_the_field_in_its_middle_eV": [0.66, 0.82], "k_mesh": [4, 4, 1], "largest_force_eV_per_angstrom": 0.08, "relaxation_settled": true, "thickest_mixed_layer_angstrom": 0.0, "contact_atoms": 63, "contact_atoms_over_3.6_angstrom_from_the_semiconductors": 46, "structure_from_the_learned_potential": {"lattice_angstrom": [[4.015, 5.667, 0.0], [-8.029, 5.667, 0.0], [2.711, -3.339, 46.24]], "species": ["Hf", "Hf", "Si", "Si", "Si", "Hf", "Hf", "Si", "Hf", "Hf", "Si", "Hf", "Hf", "Si", "Si", "As", "Ga", "As", "As", "As", "Ga", "Ga", "Al", "As", "Al", "As", "Al", "As", "As", "As", "As", "Ga", "Ga", "Ga", "Al", "Al", "Al", "As", "As", "As", "Ga", "As", "Ga", "As", "Ga", "As", "Al", "Al", "Al", "As", "As", "As", "Ga", "As", "Ga", "As", "Ga", "As", "Al", "Al", "Al", "As", "As", "As", "Ga", "As", "Ga", "As", "Ga", "As", "Al", "Al", "Al", "As", "As", "As", "Ga", "As", "Ga", "As", "Ga", "As", "As", "As", "As", "Al", "Al", "Al", "Ga", "Ga", "Ga", "As", "As", "As", "As", "As", "Al", "Al", "Al", "As", "As", "Ga", "Ga", "Ga", "As", "As", "Ga", "Si", "Si", "Hf", "Hf", "Si", "Hf", "Si", "Hf", "Si", "Hf", "Si", "Hf", "Si", "Hf", "Si", "Hf", "Hf", "Hf", "Si", "Si", "Hf", "Hf", "Si", "Si", "Hf", "Hf", "Hf", "Hf", "Si", "Si", "Si", "Si", "Hf", "Hf", "Si", "Si", "Hf", "Hf", "Si", "Si", "Hf", "Hf", "Hf", "Hf", "Si", "Si", "Si", "Si"], "cartesian_positions_angstrom": [[3.313, 6.15, -18.409], [0.339, 4.036, -18.415], [-2.228, 4.593, -18.401], [-3.34, 9.622, -18.333], [0.674, 6.791, -18.359], [-0.714, 8.987, -18.3], [-3.674, 6.866, -18.29], [-6.267, 7.439, -18.227], [-1.169, 6.152, -16.53], [-2.016, 2.701, -16.528], [1.574, 5.693, -16.496], [-6.199, 5.511, -16.419], [-5.124, 9.069, -16.399], [-3.612, 4.831, -16.36], [-2.506, 8.466, -16.285], [0.25, 3.915, -15.55], [-4.224, 11.147, -14.37], [-5.934, 7.238, -14.32], [-1.992, 7.102, -14.08], [2.06, 7.261, -14.02], [-4.028, 5.68, -14.039], [0.124, 5.792, -13.739], [-5.985, 8.452, -12.115], [-4.027, 9.936, -12.149], [-2.022, 8.548, -12.059], [-4.012, 4.25, -12.055], [-1.992, 2.869, -11.969], [0.043, 4.214, -11.919], [-6.032, 7.068, -10.088], [-2.001, 7.094, -10.067], [2.025, 7.084, -10.009], [-4.019, 11.29, -10.08], [-4.015, 5.674, -10.037], [0.019, 5.682, -9.957], [-6.018, 8.482, -8.051], [-2.009, 8.497, -8.037], [-2.006, 2.838, -8.012], [-4.016, 9.902, -8.046], [-4.015, 4.244, -8.037], [0.006, 4.231, -7.998], [-4.015, 5.667, -6.022], [-2.007, 7.089, -6.022], [4.015, 5.667, -6.022], [-6.022, 7.089, -6.022], [0.0, 5.667, -6.022], [-2.007, 1.422, -6.022], [-2.007, 8.5, -4.015], [2.007, 2.833, -4.015], [-2.007, 2.833, -4.015], [-4.015, 4.245, -4.015], [-4.015, 9.911, -4.015], [0.0, 4.245, -4.015], [-4.015, 5.667, -2.007], [-2.007, 7.089, -2.007], [4.015, 5.667, -2.007], [-6.022, 7.089, -2.007], [0.0, 5.667, -2.007], [-2.007, 1.422, -2.007], [-2.007, 8.5, 0.0], [-6.022, 8.5, 0.0], [-2.007, 2.833, 0.0], [-4.015, 4.245, 0.0], [-4.015, 9.911, 0.0], [0.0, 4.245, 0.0], [-4.015, 5.667, 2.007], [-2.007, 7.089, 2.007], [4.015, 5.667, 2.007], [-6.022, 7.089, 2.007], [0.0, 5.667, 2.007], [-2.007, 1.422, 2.007], [-2.007, 8.5, 4.015], [-6.022, 8.5, 4.015], [-2.007, 2.833, 4.015], [-4.015, 4.245, 4.015], [-4.015, 9.911, 4.015], [0.0, 4.245, 4.015], [-4.015, 5.667, 6.022], [-2.007, 7.089, 6.022], [4.015, 5.667, 6.022], [-6.022, 7.089, 6.022], [0.0, 5.667, 6.022], [-2.007, 1.422, 6.022], [-4.021, 9.893, 8.03], [-4.014, 4.243, 8.041], [-0.002, 4.249, 8.044], [-6.033, 8.498, 8.014], [-2.006, 8.496, 8.027], [-2.007, 2.836, 8.026], [-4.038, 11.306, 10.031], [-4.007, 5.683, 10.031], [0.004, 5.668, 10.048], [-6.046, 7.056, 10.004], [2.017, 7.087, 10.048], [-2.001, 7.098, 10.056], [-4.0, 4.216, 12.03], [-4.07, 9.895, 12.066], [-6.026, 8.453, 11.994], [-1.974, 2.84, 12.034], [-2.042, 8.531, 12.042], [0.032, 4.274, 12.096], [-6.012, 6.843, 13.905], [-0.001, 5.815, 14.05], [-3.758, 5.473, 14.096], [-4.202, 11.221, 14.15], [-2.044, 7.262, 14.125], [-1.996, 1.746, 14.226], [1.376, 3.166, 15.238], [-3.606, 4.131, 16.335], [-4.481, 9.213, 16.383], [2.0, 5.707, 16.375], [-1.05, 3.454, 16.458], [-0.674, 6.178, 16.497], [-4.971, 6.459, 16.516], [0.436, 1.178, 16.548], [-2.002, 8.468, 16.567], [-4.939, 4.47, 18.354], [0.513, 7.83, 18.339], [0.199, 5.04, 18.368], [1.586, 2.857, 18.379], [-0.958, 1.599, 18.388], [-2.45, 5.68, 18.382], [-3.824, 7.901, 18.415], [-3.469, 10.667, 18.449], [-4.992, 6.346, 20.301], [-0.981, 3.518, 20.285], [-3.523, 4.069, 20.278], [0.5, 1.268, 20.305], [-2.003, 8.492, 20.288], [2.005, 5.665, 20.297], [-0.624, 6.287, 20.283], [-4.654, 9.122, 20.312], [-2.444, 5.686, 22.189], [1.568, 2.863, 22.206], [0.538, 7.834, 22.191], [-3.469, 10.673, 22.191], [-4.946, 4.433, 22.187], [-0.938, 1.609, 22.195], [-3.82, 7.891, 22.193], [0.186, 5.062, 22.192], [-4.994, 6.343, 24.079], [-0.976, 3.52, 24.092], [-3.514, 4.078, 24.09], [0.494, 1.248, 24.089], [-2.001, 8.495, 24.083], [2.003, 5.663, 24.091], [-0.626, 6.293, 24.099], [-4.638, 9.13, 24.079], [-2.444, 5.675, 26.001], [1.57, 2.868, 25.969], [0.54, 7.847, 26.011], [-3.463, 10.67, 25.976], [-4.93, 4.435, 25.986], [-0.949, 1.61, 25.993], [-3.821, 7.89, 25.96], [0.186, 5.065, 26.008]]}, "structure_relaxed_in_r2scan": {"lattice_angstrom": [[4.015, 5.667, 0.0], [-8.029, 5.667, 0.0], [2.711, -3.321, 46.324]], "species": ["Hf", "Hf", "Si", "Si", "Si", "Hf", "Hf", "Si", "Hf", "Hf", "Si", "Hf", "Hf", "Si", "Si", "As", "Ga", "As", "As", "As", "Ga", "Ga", "Al", "As", "Al", "As", "Al", "As", "As", "As", "As", "Ga", "Ga", "Ga", "Al", "Al", "Al", "As", "As", "As", "Ga", "As", "Ga", "As", "Ga", "As", "Al", "Al", "Al", "As", "As", "As", "Ga", "As", "Ga", "As", "Ga", "As", "Al", "Al", "Al", "As", "As", "As", "Ga", "As", "Ga", "As", "Ga", "As", "Al", "Al", "Al", "As", "As", "As", "Ga", "As", "Ga", "As", "Ga", "As", "As", "As", "As", "Al", "Al", "Al", "Ga", "Ga", "Ga", "As", "As", "As", "As", "As", "Al", "Al", "Al", "As", "As", "Ga", "Ga", "Ga", "As", "As", "Ga", "Si", "Si", "Hf", "Hf", "Si", "Hf", "Si", "Hf", "Si", "Hf", "Si", "Hf", "Si", "Hf", "Si", "Hf", "Hf", "Hf", "Si", "Si", "Hf", "Hf", "Si", "Si", "Hf", "Hf", "Hf", "Hf", "Si", "Si", "Si", "Si", "Hf", "Hf", "Si", "Si", "Hf", "Hf", "Si", "Si", "Hf", "Hf", "Hf", "Hf", "Si", "Si", "Si", "Si"], "cartesian_positions_angstrom": [[3.303, 6.148, -18.452], [0.343, 4.025, -18.406], [-2.232, 4.574, -18.415], [-3.347, 9.61, -18.334], [0.647, 6.791, -18.398], [-0.727, 8.991, -18.323], [-3.683, 6.868, -18.313], [-6.264, 7.406, -18.26], [-1.15, 6.135, -16.51], [-2.054, 2.661, -16.52], [1.567, 5.676, -16.538], [-6.238, 5.506, -16.388], [-5.14, 9.058, -16.374], [-3.635, 4.809, -16.385], [-2.523, 8.442, -16.352], [0.205, 3.868, -15.553], [-4.224, 11.176, -14.307], [-5.94, 7.249, -14.284], [-1.987, 7.134, -14.081], [2.044, 7.251, -13.981], [-4.012, 5.685, -14.075], [0.11, 5.77, -13.766], [-5.974, 8.462, -12.102], [-4.013, 9.948, -12.106], [-1.993, 8.562, -12.058], [-3.988, 4.272, -12.055], [-1.981, 2.873, -11.952], [0.051, 4.224, -11.905], [-6.023, 7.077, -10.069], [-1.993, 7.104, -10.063], [2.03, 7.093, -9.986], [-4.013, 11.307, -10.058], [-4.009, 5.683, -10.047], [0.024, 5.692, -9.962], [-6.016, 8.492, -8.048], [-2.005, 8.503, -8.039], [-2.003, 2.847, -8.008], [-4.012, 9.913, -8.031], [-4.011, 4.257, -8.036], [0.008, 4.244, -7.996], [-4.015, 5.667, -6.022], [-2.007, 7.089, -6.022], [4.015, 5.667, -6.022], [-6.022, 7.089, -6.022], [0.0, 5.667, -6.022], [-2.007, 1.422, -6.022], [-2.007, 8.5, -4.015], [2.007, 2.833, -4.015], [-2.007, 2.833, -4.015], [-4.015, 4.245, -4.015], [-4.015, 9.911, -4.015], [0.0, 4.245, -4.015], [-4.015, 5.667, -2.007], [-2.007, 7.089, -2.007], [4.015, 5.667, -2.007], [-6.022, 7.089, -2.007], [0.0, 5.667, -2.007], [-2.007, 1.422, -2.007], [-2.007, 8.5, 0.0], [-6.022, 8.5, 0.0], [-2.007, 2.833, 0.0], [-4.015, 4.245, 0.0], [-4.015, 9.911, 0.0], [0.0, 4.245, 0.0], [-4.015, 5.667, 2.007], [-2.007, 7.089, 2.007], [4.015, 5.667, 2.007], [-6.022, 7.089, 2.007], [0.0, 5.667, 2.007], [-2.007, 1.422, 2.007], [-2.007, 8.5, 4.015], [-6.022, 8.5, 4.015], [-2.007, 2.833, 4.015], [-4.015, 4.245, 4.015], [-4.015, 9.911, 4.015], [0.0, 4.245, 4.015], [-4.015, 5.667, 6.022], [-2.007, 7.089, 6.022], [4.015, 5.667, 6.022], [-6.022, 7.089, 6.022], [0.0, 5.667, 6.022], [-2.007, 1.422, 6.022], [-4.022, 9.9, 8.016], [-4.015, 4.253, 8.033], [-0.003, 4.256, 8.032], [-6.035, 8.5, 8.016], [-2.006, 8.501, 8.027], [-2.008, 2.839, 8.025], [-4.04, 11.304, 10.02], [-4.013, 5.694, 10.026], [0.004, 5.668, 10.043], [-6.052, 7.064, 10.0], [2.016, 7.086, 10.026], [-1.999, 7.101, 10.04], [-3.996, 4.223, 12.0], [-4.069, 9.895, 12.03], [-6.023, 8.445, 12.004], [-1.971, 2.848, 12.009], [-2.042, 8.532, 12.032], [0.032, 4.284, 12.075], [-6.013, 6.809, 13.885], [0.032, 5.831, 14.043], [-3.747, 5.469, 14.074], [-4.217, 11.22, 14.115], [-2.02, 7.258, 14.108], [-1.979, 1.754, 14.186], [1.425, 3.135, 15.265], [-3.615, 4.121, 16.289], [-4.491, 9.2, 16.426], [2.014, 5.701, 16.343], [-1.044, 3.44, 16.407], [-0.673, 6.185, 16.5], [-4.972, 6.444, 16.484], [0.438, 1.157, 16.529], [-2.0, 8.465, 16.568], [-4.935, 4.479, 18.346], [0.513, 7.831, 18.325], [0.204, 5.048, 18.36], [1.572, 2.838, 18.377], [-0.954, 1.609, 18.375], [-2.456, 5.645, 18.373], [-3.81, 7.89, 18.407], [-3.467, 10.666, 18.45], [-4.987, 6.338, 20.288], [-0.962, 3.527, 20.294], [-3.513, 4.058, 20.275], [0.5, 1.256, 20.315], [-2.006, 8.519, 20.28], [2.005, 5.693, 20.288], [-0.639, 6.288, 20.296], [-4.682, 9.13, 20.314], [-2.45, 5.665, 22.2], [1.567, 2.848, 22.218], [0.511, 7.836, 22.212], [-3.488, 10.672, 22.2], [-4.963, 4.445, 22.207], [-0.959, 1.619, 22.222], [-3.808, 7.889, 22.206], [0.205, 5.072, 22.206], [-4.985, 6.348, 24.109], [-0.953, 3.53, 24.13], [-3.502, 4.069, 24.129], [0.503, 1.237, 24.115], [-2.007, 8.518, 24.12], [1.997, 5.686, 24.152], [-0.648, 6.293, 24.13], [-4.656, 9.144, 24.116], [-2.443, 5.664, 26.058], [1.565, 2.846, 26.022], [0.514, 7.842, 26.064], [-3.485, 10.681, 26.026], [-4.944, 4.458, 26.036], [-0.964, 1.634, 26.053], [-3.824, 7.879, 26.008], [0.192, 5.066, 26.058]]}}, {"contact_face": "(101)", "contact_strains_percent": [0.1, -6.9], "area_angstrom2": 91.0, "formula": "Al28As60Ga32Hf44Si36", "electron_barrier_eV": 0.79, "hole_barrier_eV": 0.95, "interface_energy_J_per_m2": 1.22, "rough_electron_barriers_at_the_semiconductors_upper_and_lower_faces_from_the_field_in_its_middle_eV": [0.87, 0.71], "k_mesh": [4, 2, 1], "largest_force_eV_per_angstrom": 0.098, "relaxation_settled": true, "thickest_mixed_layer_angstrom": 0.4, "contact_atoms": 80, "contact_atoms_over_3.6_angstrom_from_the_semiconductors": 54, "structure_from_the_learned_potential": {"lattice_angstrom": [[8.029, 0.0, 0.0], [0.0, 11.333, 0.0], [3.825, -4.037, 44.589]], "species": ["Hf", "Hf", "Hf", "Si", "Si", "Si", "Si", "Si", "Si", "Si", "Si", "Si", "Si", "Si", "Si", "Hf", "Hf", "Hf", "Hf", "Hf", "Hf", "Hf", "Hf", "Hf", "Ga", "Hf", "Ga", "As", "As", "As", "As", "Ga", "Ga", "As", "As", "Al", "Al", "As", "Al", "Al", "As", "As", "As", "As", "As", "Ga", "Ga", "Ga", "Ga", "Al", "Al", "Al", "Al", "As", "As", "As", "As", "Ga", "As", "Ga", "As", "Ga", "As", "Ga", "As", "Al", "Al", "Al", "Al", "As", "As", "As", "As", "Ga", "As", "Ga", "As", "Ga", "As", "Ga", "As", "Al", "Al", "Al", "Al", "As", "As", "As", "As", "Ga", "As", "Ga", "As", "Ga", "As", "Ga", "As", "Al", "Al", "Al", "Al", "As", "As", "As", "As", "Ga", "As", "Ga", "As", "Ga", "As", "Ga", "As", "As", "As", "As", "As", "Al", "Al", "Al", "Al", "Ga", "Ga", "Ga", "Ga", "As", "As", "As", "As", "As", "Al", "As", "Al", "Al", "Al", "As", "As", "Ga", "As", "Ga", "As", "As", "As", "Hf", "Ga", "Ga", "Hf", "Hf", "Hf", "Hf", "Hf", "Hf", "Hf", "Hf", "Hf", "Si", "Si", "Si", "Si", "Si", "Si", "Si", "Si", "Si", "Si", "Si", "Si", "Hf", "Hf", "Hf", "Hf", "Hf", "Hf", "Hf", "Hf", "Hf", "Hf", "Hf", "Hf", "Si", "Si", "Si", "Si", "Si", "Si", "Si", "Si", "Si", "Si", "Si", "Si", "Hf", "Hf", "Hf", "Hf", "Hf", "Hf", "Hf", "Hf", "Hf"], "cartesian_positions_angstrom": [[5.082, 10.52, -18.948], [5.104, 2.924, -18.936], [5.097, 6.766, -18.93], [6.945, 8.631, -18.797], [6.954, 1.062, -18.8], [6.924, 4.848, -18.769], [2.446, 2.943, -18.425], [2.443, 6.754, -18.4], [2.425, 10.522, -18.391], [3.753, 4.821, -17.686], [3.71, 8.67, -17.613], [3.698, 1.066, -17.601], [7.286, 10.506, -17.41], [7.309, 6.762, -17.347], [7.282, 2.944, -17.318], [1.074, 4.82, -17.116], [1.054, 1.066, -17.024], [1.07, 8.658, -16.963], [5.877, 0.99, -16.204], [5.872, 8.658, -16.166], [5.929, 4.87, -16.112], [3.46, 6.704, -15.872], [3.292, 3.026, -15.776], [3.202, 10.562, -15.681], [0.06, 10.456, -14.869], [0.079, 3.014, -14.699], [8.033, 5.861, -14.412], [1.664, 7.63, -14.285], [5.5, 2.719, -14.273], [1.962, 1.221, -14.191], [5.67, 6.959, -14.085], [5.46, 10.685, -14.1], [3.784, 5.084, -13.818], [0.128, 4.289, -12.164], [7.917, 9.965, -12.172], [1.938, 8.671, -12.104], [2.053, 2.696, -12.073], [4.091, 9.927, -12.135], [6.007, 8.376, -12.03], [6.051, 3.001, -11.898], [3.958, 4.199, -11.637], [2.004, 7.196, -10.093], [1.978, 1.32, -10.064], [6.048, 1.402, -10.059], [6.046, 7.034, -10.003], [7.995, 11.254, -10.093], [4.04, 11.318, -10.081], [0.066, 5.682, -10.038], [3.964, 5.766, -9.836], [2.005, 2.783, -8.052], [6.03, 2.824, -8.035], [6.035, 8.495, -8.016], [1.997, 8.526, -8.014], [0.024, 4.225, -8.062], [4.027, 9.907, -8.058], [8.018, 9.912, -8.035], [3.999, 4.213, -7.973], [8.029, 0.0, -6.022], [6.022, 7.089, -6.022], [8.029, 5.667, -6.022], [6.022, 1.422, -6.022], [4.015, 0.0, -6.022], [2.007, 7.089, -6.022], [4.015, 5.667, -6.022], [2.007, 1.422, -6.022], [6.022, 8.5, -4.015], [6.022, 2.833, -4.015], [2.007, 8.5, -4.015], [2.007, 2.833, -4.015], [8.029, 9.911, -4.015], [8.029, 4.245, -4.015], [4.015, 9.911, -4.015], [4.015, 4.245, -4.015], [8.029, 0.0, -2.007], [6.022, 7.089, -2.007], [8.029, 5.667, -2.007], [6.022, 1.422, -2.007], [4.015, 0.0, -2.007], [2.007, 7.089, -2.007], [4.015, 5.667, -2.007], [2.007, 1.422, -2.007], [6.022, 8.5, 0.0], [6.022, 2.833, 0.0], [2.007, 8.5, 0.0], [2.007, 2.833, 0.0], [8.029, 9.911, 0.0], [8.029, 4.245, 0.0], [4.015, 9.911, 0.0], [4.015, 4.245, 0.0], [8.029, 0.0, 2.007], [6.022, 7.089, 2.007], [8.029, 5.667, 2.007], [6.022, 1.422, 2.007], [4.015, 0.0, 2.007], [2.007, 7.089, 2.007], [4.015, 5.667, 2.007], [2.007, 1.422, 2.007], [6.022, 8.5, 4.015], [6.022, 2.833, 4.015], [2.007, 8.5, 4.015], [2.007, 2.833, 4.015], [8.029, 9.911, 4.015], [8.029, 4.245, 4.015], [4.015, 9.911, 4.015], [4.015, 4.245, 4.015], [8.029, 0.0, 6.022], [6.022, 7.089, 6.022], [8.029, 5.667, 6.022], [6.022, 1.422, 6.022], [4.015, 0.0, 6.022], [2.007, 7.089, 6.022], [4.015, 5.667, 6.022], [2.007, 1.422, 6.022], [0.018, 9.876, 7.975], [4.03, 4.23, 8.036], [3.987, 9.907, 8.049], [8.014, 4.26, 8.061], [2.006, 2.859, 8.021], [6.002, 8.506, 8.025], [6.022, 2.824, 8.026], [2.019, 8.452, 8.05], [0.047, 11.397, 9.876], [3.949, 11.328, 10.055], [7.977, 5.711, 10.064], [4.067, 5.575, 10.089], [6.005, 1.348, 9.997], [5.964, 7.115, 10.066], [2.064, 6.982, 10.061], [2.005, 1.509, 10.078], [0.086, 9.745, 11.627], [5.936, 8.713, 11.928], [7.933, 4.247, 12.066], [2.064, 3.036, 12.034], [2.117, 8.396, 12.05], [6.055, 2.62, 12.065], [4.16, 4.247, 12.175], [3.909, 10.103, 12.205], [0.392, 10.59, 13.792], [6.432, 1.03, 14.092], [6.703, 4.812, 14.135], [2.155, 6.892, 14.129], [6.347, 8.131, 14.246], [2.198, 2.33, 14.364], [3.868, 0.3, 14.628], [4.047, 4.764, 14.839], [3.871, 8.629, 15.085], [0.949, 4.587, 15.642], [0.725, 8.436, 15.771], [0.674, 0.795, 15.874], [6.212, 10.217, 16.136], [6.232, 2.734, 16.159], [6.193, 6.454, 16.212], [3.016, 2.703, 17.034], [3.019, 6.477, 17.041], [2.977, 10.247, 17.235], [4.8, 0.8, 17.26], [4.816, 4.57, 17.394], [4.819, 8.355, 17.448], [0.37, 6.458, 17.58], [0.358, 2.753, 17.624], [0.32, 10.244, 17.707], [1.646, 4.596, 18.397], [1.606, 8.332, 18.429], [1.605, 0.844, 18.453], [5.156, 2.695, 18.787], [5.19, 10.27, 18.807], [5.141, 6.459, 18.83], [6.995, 0.849, 18.936], [7.013, 4.604, 18.957], [7.002, 8.322, 18.967], [3.73, 8.377, 20.009], [3.736, 0.812, 19.988], [3.729, 4.576, 20.009], [1.191, 10.252, 20.359], [1.191, 2.724, 20.348], [1.194, 6.465, 20.339], [5.965, 10.259, 21.405], [5.962, 2.7, 21.398], [5.959, 6.476, 21.41], [7.795, 8.362, 21.571], [7.799, 0.816, 21.561], [7.789, 4.59, 21.575], [3.312, 10.263, 21.918], [3.308, 2.692, 21.915], [3.308, 6.476, 21.913], [4.584, 8.373, 22.689], [4.584, 0.811, 22.685], [4.584, 4.581, 22.685], [0.1, 10.254, 23.036], [0.099, 2.702, 23.039], [0.103, 6.476, 23.029], [1.934, 8.366, 23.198], [1.931, 0.813, 23.209], [1.933, 4.588, 23.2], [6.7, 8.359, 24.258], [6.704, 0.814, 24.245], [6.698, 4.595, 24.262], [4.158, 10.267, 24.611], [4.16, 2.696, 24.602], [4.166, 6.474, 24.583]]}, "structure_relaxed_in_r2scan": {"lattice_angstrom": [[8.029, 0.0, 0.0], [0.0, 11.333, 0.0], [3.877, -4.041, 44.629]], "species": ["Hf", "Hf", "Hf", "Si", "Si", "Si", "Si", "Si", "Si", "Si", "Si", "Si", "Si", "Si", "Si", "Hf", "Hf", "Hf", "Hf", "Hf", "Hf", "Hf", "Hf", "Hf", "Ga", "Hf", "Ga", "As", "As", "As", "As", "Ga", "Ga", "As", "As", "Al", "Al", "As", "Al", "Al", "As", "As", "As", "As", "As", "Ga", "Ga", "Ga", "Ga", "Al", "Al", "Al", "Al", "As", "As", "As", "As", "Ga", "As", "Ga", "As", "Ga", "As", "Ga", "As", "Al", "Al", "Al", "Al", "As", "As", "As", "As", "Ga", "As", "Ga", "As", "Ga", "As", "Ga", "As", "Al", "Al", "Al", "Al", "As", "As", "As", "As", "Ga", "As", "Ga", "As", "Ga", "As", "Ga", "As", "Al", "Al", "Al", "Al", "As", "As", "As", "As", "Ga", "As", "Ga", "As", "Ga", "As", "Ga", "As", "As", "As", "As", "As", "Al", "Al", "Al", "Al", "Ga", "Ga", "Ga", "Ga", "As", "As", "As", "As", "As", "Al", "As", "Al", "Al", "Al", "As", "As", "Ga", "As", "Ga", "As", "As", "As", "Hf", "Ga", "Ga", "Hf", "Hf", "Hf", "Hf", "Hf", "Hf", "Hf", "Hf", "Hf", "Si", "Si", "Si", "Si", "Si", "Si", "Si", "Si", "Si", "Si", "Si", "Si", "Hf", "Hf", "Hf", "Hf", "Hf", "Hf", "Hf", "Hf", "Hf", "Hf", "Hf", "Hf", "Si", "Si", "Si", "Si", "Si", "Si", "Si", "Si", "Si", "Si", "Si", "Si", "Hf", "Hf", "Hf", "Hf", "Hf", "Hf", "Hf", "Hf", "Hf"], "cartesian_positions_angstrom": [[5.088, 10.521, -18.959], [5.103, 2.942, -18.944], [5.093, 6.762, -18.956], [6.93, 8.626, -18.824], [6.941, 1.072, -18.836], [6.918, 4.862, -18.787], [2.422, 2.958, -18.446], [2.429, 6.755, -18.43], [2.405, 10.522, -18.426], [3.768, 4.838, -17.687], [3.733, 8.677, -17.619], [3.724, 1.066, -17.631], [7.3, 10.514, -17.419], [7.285, 6.756, -17.332], [7.3, 2.964, -17.332], [1.079, 4.857, -17.129], [1.06, 1.073, -17.072], [1.074, 8.636, -17.016], [5.896, 1.026, -16.222], [5.894, 8.678, -16.14], [5.918, 4.836, -16.08], [3.469, 6.724, -15.906], [3.307, 3.005, -15.824], [3.202, 10.59, -15.717], [0.05, 10.437, -14.939], [0.066, 2.982, -14.721], [8.007, 5.774, -14.348], [1.652, 7.533, -14.252], [5.49, 2.692, -14.247], [1.986, 1.241, -14.177], [5.67, 6.938, -14.07], [5.466, 10.65, -14.145], [3.711, 5.055, -13.855], [0.12, 4.288, -12.118], [7.919, 9.974, -12.164], [1.935, 8.664, -12.116], [2.035, 2.692, -12.077], [4.101, 9.927, -12.146], [6.022, 8.377, -12.043], [6.032, 3.043, -11.898], [3.92, 4.211, -11.648], [2.003, 7.206, -10.082], [1.984, 1.326, -10.056], [6.05, 1.418, -10.065], [6.054, 7.041, -10.002], [7.999, 11.259, -10.084], [4.051, 11.324, -10.094], [0.074, 5.686, -10.017], [3.963, 5.78, -9.851], [2.012, 2.79, -8.06], [6.03, 2.829, -8.046], [6.038, 8.501, -8.024], [1.997, 8.536, -8.021], [0.026, 4.232, -8.04], [4.031, 9.919, -8.052], [8.018, 9.924, -8.018], [4.004, 4.23, -7.972], [8.029, 0.0, -6.022], [6.022, 7.089, -6.022], [8.029, 5.667, -6.022], [6.022, 1.422, -6.022], [4.015, 0.0, -6.022], [2.007, 7.089, -6.022], [4.015, 5.667, -6.022], [2.007, 1.422, -6.022], [6.022, 8.5, -4.015], [6.022, 2.833, -4.015], [2.007, 8.5, -4.015], [2.007, 2.833, -4.015], [8.029, 9.911, -4.015], [8.029, 4.245, -4.015], [4.015, 9.911, -4.015], [4.015, 4.245, -4.015], [8.029, 0.0, -2.007], [6.022, 7.089, -2.007], [8.029, 5.667, -2.007], [6.022, 1.422, -2.007], [4.015, 0.0, -2.007], [2.007, 7.089, -2.007], [4.015, 5.667, -2.007], [2.007, 1.422, -2.007], [6.022, 8.5, 0.0], [6.022, 2.833, 0.0], [2.007, 8.5, 0.0], [2.007, 2.833, 0.0], [8.029, 9.911, 0.0], [8.029, 4.245, 0.0], [4.015, 9.911, 0.0], [4.015, 4.245, 0.0], [8.029, 0.0, 2.007], [6.022, 7.089, 2.007], [8.029, 5.667, 2.007], [6.022, 1.422, 2.007], [4.015, 0.0, 2.007], [2.007, 7.089, 2.007], [4.015, 5.667, 2.007], [2.007, 1.422, 2.007], [6.022, 8.5, 4.015], [6.022, 2.833, 4.015], [2.007, 8.5, 4.015], [2.007, 2.833, 4.015], [8.029, 9.911, 4.015], [8.029, 4.245, 4.015], [4.015, 9.911, 4.015], [4.015, 4.245, 4.015], [8.029, 0.0, 6.022], [6.022, 7.089, 6.022], [8.029, 5.667, 6.022], [6.022, 1.422, 6.022], [4.015, 0.0, 6.022], [2.007, 7.089, 6.022], [4.015, 5.667, 6.022], [2.007, 1.422, 6.022], [0.014, 9.893, 7.974], [4.027, 4.233, 8.009], [3.986, 9.915, 8.037], [8.01, 4.27, 8.055], [2.001, 2.867, 8.028], [6.004, 8.512, 8.03], [6.019, 2.83, 8.03], [2.014, 8.458, 8.055], [0.038, 11.417, 9.882], [3.935, 11.328, 10.055], [7.969, 5.711, 10.08], [4.066, 5.568, 10.068], [5.989, 1.356, 9.996], [5.955, 7.116, 10.052], [2.058, 6.979, 10.044], [2.0, 1.517, 10.074], [0.075, 9.747, 11.604], [5.92, 8.73, 11.907], [7.928, 4.249, 12.096], [2.062, 3.029, 12.046], [2.095, 8.398, 12.027], [6.043, 2.623, 12.072], [4.151, 4.254, 12.15], [3.885, 10.11, 12.194], [0.337, 10.579, 13.794], [6.407, 1.011, 14.078], [6.688, 4.777, 14.19], [2.093, 6.927, 14.078], [6.351, 8.084, 14.21], [2.212, 2.359, 14.392], [3.842, 0.292, 14.648], [4.026, 4.839, 14.881], [3.853, 8.61, 15.092], [0.972, 4.6, 15.639], [0.741, 8.437, 15.808], [0.674, 0.796, 15.89], [6.203, 10.193, 16.076], [6.209, 2.725, 16.138], [6.182, 6.452, 16.2], [3.014, 2.692, 17.079], [3.023, 6.491, 17.086], [2.968, 10.234, 17.237], [4.796, 0.792, 17.232], [4.804, 4.57, 17.378], [4.829, 8.366, 17.441], [0.348, 6.458, 17.588], [0.335, 2.765, 17.614], [0.295, 10.255, 17.696], [1.656, 4.598, 18.415], [1.615, 8.339, 18.449], [1.618, 0.839, 18.457], [5.161, 2.692, 18.811], [5.195, 10.272, 18.818], [5.157, 6.463, 18.857], [6.989, 0.845, 18.931], [7.002, 4.597, 18.958], [7.004, 8.342, 18.974], [3.741, 8.377, 20.021], [3.739, 0.807, 19.998], [3.748, 4.58, 20.026], [1.195, 10.257, 20.366], [1.199, 2.714, 20.335], [1.197, 6.473, 20.336], [5.984, 10.26, 21.432], [5.981, 2.701, 21.412], [5.983, 6.479, 21.438], [7.808, 8.365, 21.574], [7.807, 0.819, 21.558], [7.804, 4.59, 21.568], [3.316, 10.26, 21.914], [3.308, 2.697, 21.902], [3.309, 6.479, 21.903], [4.621, 8.371, 22.721], [4.621, 0.817, 22.713], [4.622, 4.583, 22.721], [0.129, 10.257, 23.073], [0.124, 2.702, 23.059], [0.126, 6.478, 23.063], [1.953, 8.368, 23.208], [1.953, 0.814, 23.211], [1.949, 4.587, 23.196], [6.73, 8.367, 24.285], [6.737, 0.818, 24.272], [6.731, 4.589, 24.294], [4.196, 10.27, 24.62], [4.195, 2.696, 24.607], [4.186, 6.472, 24.588]]}}], "notes_on_the_results": {"notes": ["the search could add or remove atoms at the chemical potentials given, as if from a reservoir, and the interface energy includes what that gained; had the two crystals been their only source, with pure elements left over or the alloy's proportions shifted, the same cells would give 1.58 J/m², or less if those elements reacted in turn"]}, "run_times": ["structure search with the learned potential PET-MAD, 2 runs (155 to 200 atoms): 668 to 1,115 s each on 16 vCPUs (AMD EPYC).", "r²SCAN relaxation in our DFT code, 2 runs (155 to 200 atoms): 200 to 485 s each on 16 vCPUs (AMD EPYC).", "r²SCAN single point in our DFT code (155 atoms): 618 s on 60 vCPUs (AMD EPYC).", "r²SCAN single point in our DFT code (200 atoms): 552 s on 60 vCPUs (Intel Xeon)."]}